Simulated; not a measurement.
{"formula": "Ta2O3(SeO4)2", "space_group": "R-3m", "property": "band gap", "method": {"name": "HSE06, without phonons or spin–orbit coupling, but for the values that name the coupling", "program": "dft"}, "notes": ["The change that spin–orbit coupling makes to the gap is from HSE06 made self-consistent with it.", "Coordinates of k are in the reciprocal axes of the conventional cell."], "values": {"band_gap_eV": 4.45, "gap_type": "direct", "valence_top_at": "Γ", "conduction_bottom_at": "Γ", "least_direct_gap_eV": 4.45, "band_gap_with_spin_orbit_eV": 4.38, "least_direct_gap_with_spin_orbit_eV": 4.38}, "structure": {"cell": {"a": 5.44, "c": 24.887}, "sites": [["Ta", "6c", 0, 0, 0.1246], ["Se", "6c", 0, 0, 0.3822], ["O", "6c", 0, 0, 0.3184], ["O", "9d", 0.5, 0, 0.5], ["O", "18h", 0.1619, 0.8381, 0.5923]], "relaxed_in": "r²SCAN+rVV10", "starting_structure": "a calculated one, made by putting other elements into a structure from the Materials Project or the Crystallography Open Database and relaxing it with the learned potential PET-OMat"}, "ground_state": {"method": "r²SCAN+rVV10", "program": "dft", "energy_above_hull_meV_per_atom": 37, "band_gap_eV": 3.39, "band_gap_with_spin_orbit_eV": 3.3, "magnetic_order": "none"}, "notes_on_the_results": {"notes": ["The valence bands are as high at the zone-boundary point k = (0, 0, 1.5), to within 0.01 eV."], "on_the_method": {"known_error": "In our tests on 35 oxides of early transition metals to which it gave over 4 eV, HSE06's gap was always wider than the measured one, mostly an edge of absorption, by 1.0 eV on average."}}, "run_times": {"this_property": ["HSE06 single point with band energies, 2 runs (15 atoms): 11 s (25 k-points, bands at 1 k-point) and 13 s (36 k-points, bands at 2 k-points) on 16 vCPUs (AMD EPYC).", "HSE06+SOC single point with band energies (15 atoms, 25 k-points, bands at 1 k-point): 1.8 min on 16 vCPUs (Intel Xeon).", "Together these used 35 vCPU-minutes."]}}